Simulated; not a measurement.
{"film": "amorphous Zn₂SiO₄", "guest": "Ba", "charge": "+2", "method": "Plane-wave PAW DFT in our DFT code, at Γ, in fixed periodic cells with one added atom of the guest. Many starts were proposed by a learned potential, and r²SCAN found every structure here, with a cutoff of 330 eV, coarse grids and a held total spin. Energies are single points at those structures, with a free spin and the program's search for lower electronic states, in r²SCAN, r²SCAN+rVV10 and PBEsol at 570 eV, and in HSE06 and DD-PBE0 at 510 eV. (The cutoffs are smooth, and the program's warnings quote their upper ends, 10% higher.) Another method may prefer another site, spin or path than r²SCAN's. DD-PBE0 is PBE0 with 1/ε∞ of exact exchange, here 0.32. A full shell with a wide gap was tested for a magnetic state only in r²SCAN. There is no spin–orbit coupling, and no thermal or zero-point term. A cell's highest filled and lowest empty Kohn–Sham levels are given where they lie at the guest, shifted for its images, which can put them outside the gap.", "cells": "The film is modelled by 5 periodic cells, with no surface, which were chosen from 8 for a low energy and a wide gap. They were quenched from the melt, with springs to keep hot anions from pairing: 5 by the learned potential NEP89, under 1 GPa, at a median of about 8 K/ps. The learned potential PET-MAD-S 1.6 then annealed each briefly and kept whichever of 320 or more local disturbances lowered it, and r²SCAN+rVV10 relaxed it to zero stress. This record uses 2 of them.", "check_against_measurements": "This film and charge haven't been checked. In the method's main check, which it missed, singly charged ions' barriers in SiO₂ and As₂Se₃ were about a quarter too low. Six looser comparisons were from 56% too low to 31% too high, and four disputed or doubtful measurements were missed by factors of 2 to 9.", "known_errors": "Cells' barriers scatter by a median 21% of their mean. A missed chain leaves a barrier too high, and a missed site too low. Searched twice as hard from another seed, 11 barriers under 2.8 eV moved by a mean of 7% (37% at worst). Higher ones are usually too high: 11 moved by a mean of 12% (39% at worst), mostly downwards. The RPA, at r²SCAN's structures, differed from 113 full shells' barriers by a mean of 4%, and VASP's r²SCAN from 14 barriers by 1%. In cells four times as large, 9 barriers at charge +1 moved by a mean of 1.4%, and 3 other saddles weren't found again. Real films have rarer and deeper traps, and other defects, than a few small cells do.", "film_alone": {"atoms_in_a_cell": {"O": 64, "Si": 16, "Zn": 32}, "density_g_per_cm3": 4.56, "r²SCAN_permittivity_at_Γ_as_a_median_of_three_cells": {"static": 9.92, "optical": 3.15}, "gap_at_Γ_eV": {"r²SCAN": 2.85, "r²SCAN+rVV10": 2.79, "PBEsol": 2.27, "HSE06": 4.15, "DD-PBE0": 5.62}}, "definitions": "A cell's barrier is the highest top on the lowest chain of hops found that takes the guest from its lowest site to a site at least 10 Å away, and counts from the lowest site. The search, in r²SCAN, pulled the guest from the low sites in many directions, ran elastic bands between some of them, converged the saddles that mattered, and relaxed to both sides of each. The other methods were run only at the first site and r²SCAN's one or two highest tops, so they can miss their own highest. It's that atom's own barrier, with no field and no other defect. The charge is the whole cell's, and the barrier has no correction for its images. The film's strain energy is that of its atoms as they stand, with the guest taken away, over the untouched film. Its lasting change compares the last site with the first, each emptied and relaxed. Two of the film's atoms count as bonded up to 0.33 Å over their covalent radii's sum, unless both are Si, Ge, B or P and they share two or more N, O or C neighbours. A bond is listed as broken or made only if their distance also changes by over 0.5 Å, and a metal's contacts with metals, Si or Ge aren't listed.", "this_charge's_mean_energy_over_the_stablest_at_mid-gap_eV": {"r²SCAN": 0.0, "HSE06": 0.0}, "mean_barrier_eV": {"r²SCAN": 2.9, "r²SCAN+rVV10": 2.88, "PBEsol": 2.71, "HSE06": 3.03, "DD-PBE0": 3.14}, "methods_spread_percent_of_r²SCAN's": 15, "methods_agree_on_the_cells'_order": true, "rates": {"about": "log₁₀ of the rate a second of such a move, from each method's mean barrier, with an assumed prefactor of 10¹³ a second, no field, and the film and the charge unchanged. An error of 0.2 eV is 1.5 powers of ten at 400 °C.", "100 °C": {"r²SCAN": -26.2, "r²SCAN+rVV10": -25.9, "PBEsol": -23.6, "HSE06": -27.9, "DD-PBE0": -29.4, "r²SCAN's_slowest_and_fastest_cells": [-32.8, -19.6]}, "400 °C": {"r²SCAN": -8.7, "r²SCAN+rVV10": -8.6, "PBEsol": -7.3, "HSE06": -9.7, "DD-PBE0": -10.5, "r²SCAN's_slowest_and_fastest_cells": [-12.4, -5.0]}}, "by_cell": {"cell 1": {"search": "9 paths that a learned potential proposed, 433 pulls and 23 bands met 187 sites and 53 converged saddles, in 20,123 force calls, of which the last 4,062 gained little or nothing.", "barrier_eV": {"r²SCAN": 3.39, "r²SCAN+rVV10": 3.34, "PBEsol": 3.09, "HSE06": 3.62, "DD-PBE0": 3.79}, "r²SCAN": {"lowest_site": {"film's_bonds_changed": {"broken": {"Zn–O": 9}, "made": {"Zn–O": 8}}, "neighbours_Å": "O 2.44, O 2.60, O 2.64, O 2.73, O 2.75, O 2.94, O 2.95, O 3.02", "guest's_Bader_charge_e": 1.64, "cell's_moment_μB": 0, "film's_strain_energy_eV": 1.71, "atoms_within_3.6_Å_of_the_guest_xyz": "O 1.28 1.27 -1.65; O -0.30 -1.66 1.98; O -1.33 -0.11 -2.27; O -2.44 -0.03 1.22; O 2.37 -1.30 0.50; O 0.55 -2.86 -0.39; O -0.93 1.65 2.26; O -1.95 2.31 -0.07; Si -2.28 1.59 1.36; Si 2.08 -2.34 -0.72; Zn 1.77 -1.58 2.34; O 2.10 -1.61 -2.13; Zn -1.40 -0.37 3.11; Zn -2.26 1.79 -2.15"}, "highest_top": {"distance_from_the_lowest_site_Å": 4.3, "film's_bonds_changed_since_then": {"broken": {"Zn–O": 19}, "made": {"Zn–O": 14}}, "neighbours_Å": "O 2.42, O 2.48, O 2.55, O 2.76, O 2.84, O 3.09, O 3.11, Zn 3.22", "guest's_Bader_charge_e": 1.61, "cell's_moment_μB": 0, "film's_strain_energy_eV": 4.52, "atoms_within_3.6_Å_of_the_guest_xyz": "O -0.76 1.35 1.86; O 2.05 0.67 1.23; O 0.69 -2.35 -0.70; O -1.20 -1.20 -2.18; O -0.14 2.05 -1.97; Si 0.11 -2.16 -2.19; O -2.63 -1.60 0.22; O -2.34 1.97 -0.55; Zn 0.99 2.11 2.06; Zn -3.20 0.34 0.16; Zn -1.14 0.61 -3.01; Zn 2.50 -2.12 -0.18; Si -1.29 2.96 -1.30; O 1.28 -1.31 -2.98; O 1.24 -1.35 2.99"}, "hops": [{"top_eV": 2.08, "neighbours_at_the_top_Å": "O 2.42, O 2.65, O 2.67, O 2.67, O 2.90, O 2.92, O 2.96, O 3.11, O 3.33", "next_site_eV": 0.78, "neighbours_there_Å": "O 2.57, O 2.66, O 2.79, O 2.79, O 2.87, O 2.94, O 2.96, O 2.98, O 3.08, Zn 3.54", "guest_moves_Å": 1.8, "film's_largest_move_Å": 3.1, "lesser_sites_passed": 4}, {"top_eV": 3.39, "neighbours_at_the_top_Å": "O 2.42, O 2.48, O 2.55, O 2.76, O 2.84, O 3.09, O 3.11, Zn 3.22", "next_site_eV": 1.74, "neighbours_there_Å": "O 2.58, O 2.58, O 2.61, O 2.62, O 2.65, O 2.69, O 2.92, O 3.03, O 3.23", "guest_moves_Å": 4.0, "film's_largest_move_Å": 2.5, "lesser_sites_passed": 5}, {"top_eV": 2.49, "neighbours_at_the_top_Å": "O 2.43, O 2.54, O 2.57, O 2.66, O 2.67, O 2.75, O 2.88, O 2.96, O 3.21", "next_site_eV": 1.45, "neighbours_there_Å": "O 2.49, O 2.56, O 2.62, O 2.64, O 2.66, O 2.76, O 2.86, O 3.17, O 3.27", "guest_moves_Å": 2.9, "film's_largest_move_Å": 2.1, "lesser_sites_passed": 4}, {"top_eV": 3.13, "neighbours_at_the_top_Å": "O 2.44, O 2.60, O 2.64, O 2.70, O 2.84, O 2.85, O 2.97, O 3.01, O 3.23", "next_site_eV": 2.33, "neighbours_there_Å": "O 2.47, O 2.54, O 2.65, O 2.74, O 2.78, O 2.94, O 3.00, O 3.04", "guest_moves_Å": 2.2, "film's_largest_move_Å": 2.8, "lesser_sites_passed": 5}, {"top_eV": 2.62, "neighbours_at_the_top_Å": "O 2.51, O 2.56, O 2.62, O 2.69, O 2.71, O 2.87, O 2.93, O 3.08", "next_site_eV": 2.15, "neighbours_there_Å": "O 2.52, O 2.63, O 2.63, O 2.65, O 2.70, O 2.75, O 2.87", "guest_moves_Å": 0.8, "film's_largest_move_Å": 1.9, "lesser_sites_passed": 2}, {"top_eV": 3.34, "neighbours_at_the_top_Å": "O 2.44, O 2.45, O 2.50, O 2.65, O 2.98, O 3.22, O 3.37", "next_site_eV": 2.9, "neighbours_there_Å": "O 2.44, O 2.51, O 2.56, O 2.61, O 2.86, O 2.86, O 2.87, Zn 2.94", "guest_moves_Å": 2.7, "film's_largest_move_Å": 1.6}], "film's_bonds_changed_at_the_end": {"broken": {"Zn–O": 26}, "made": {"Zn–O": 24}}, "lasting_change_in_the_film_eV": 0.28}}, "cell 2": {"search": "5 paths that a learned potential proposed, 477 pulls and 28 bands met 151 sites and 54 converged saddles, in 17,352 force calls, of which the last 3,616 gained little or nothing.", "barrier_eV": {"r²SCAN": 2.41, "r²SCAN+rVV10": 2.42, "PBEsol": 2.32, "HSE06": 2.45, "DD-PBE0": 2.48}, "r²SCAN": {"lowest_site": {"film's_bonds_changed": {"broken": {"Zn–O": 30}, "made": {"Zn–O": 29}}, "neighbours_Å": "O 2.57, O 2.60, O 2.65, O 2.74, O 2.79, O 2.90, O 2.99", "guest's_Bader_charge_e": 1.64, "cell's_moment_μB": 0, "film's_strain_energy_eV": 1.55, "atoms_within_3.6_Å_of_the_guest_xyz": "O -0.37 1.53 -2.03; O -2.23 -1.25 0.44; O 2.58 0.62 -0.15; O -0.72 2.15 1.53; O 1.92 -1.86 -0.80; O 1.34 0.74 2.47; O -0.97 -0.99 -2.65; Si 3.09 -0.92 -0.09; Si -0.06 1.49 2.91; Si -1.33 0.62 -2.95; Zn -2.91 -1.03 -1.54; O -1.10 0.30 3.28; Zn 1.79 -1.23 2.72; Zn -2.70 -0.49 2.27; Zn 1.33 -1.98 -2.69"}, "highest_top": {"distance_from_the_lowest_site_Å": 6.4, "film's_bonds_changed_since_then": {"broken": {"Zn–O": 25}, "made": {"Zn–O": 24}}, "neighbours_Å": "O 2.44, O 2.55, O 2.58, O 2.63, O 2.66, O 3.28", "guest's_Bader_charge_e": 1.58, "cell's_moment_μB": 0, "film's_strain_energy_eV": 3.34, "atoms_within_3.6_Å_of_the_guest_xyz": "O 1.74 -1.53 -0.78; O -1.63 1.57 1.19; O -0.95 1.97 -1.37; O 2.05 -0.32 1.63; O -1.44 -1.39 -1.74; Si -2.17 1.94 -0.29; Si 2.82 -0.99 0.29; Zn -0.11 -0.98 -3.07; Zn -3.01 -1.17 -0.32; O 1.42 0.19 -2.95; O -3.12 0.69 -0.78; Zn 1.01 -1.29 3.01; O -0.64 -2.42 2.35; Zn -1.29 -3.17 -0.99; O 3.54 0.33 -0.35"}, "hops": [{"top_eV": 0.59, "neighbours_at_the_top_Å": "O 2.56, O 2.66, O 2.74, O 2.80, O 2.84, O 2.92, O 2.98, O 3.33", "next_site_eV": 0.26, "neighbours_there_Å": "O 2.61, O 2.62, O 2.77, O 2.88, O 2.91, O 2.93, O 2.96, O 3.04, O 3.15", "guest_moves_Å": 0.7, "film's_largest_move_Å": 1.5, "lesser_sites_passed": 4}, {"top_eV": 1.98, "neighbours_at_the_top_Å": "O 2.58, O 2.63, O 2.65, O 2.74, O 2.78, O 3.04, O 3.11, O 3.34, O 3.36", "next_site_eV": 0.76, "neighbours_there_Å": "O 2.48, O 2.57, O 2.62, O 2.70, O 2.71, O 2.83, O 3.14, O 3.33, Zn 3.38", "guest_moves_Å": 2.7, "film's_largest_move_Å": 3.0, "lesser_sites_passed": 3}, {"top_eV": 2.39, "neighbours_at_the_top_Å": "O 2.53, O 2.54, O 2.62, O 2.69, O 2.71, O 2.76, O 3.11, O 3.20", "next_site_eV": 1.69, "neighbours_there_Å": "O 2.53, O 2.57, O 2.75, O 2.84, O 2.86, O 2.91, O 3.04, O 3.14, O 3.34, O 3.41", "guest_moves_Å": 2.7, "film's_largest_move_Å": 4.3, "lesser_sites_passed": 2}, {"top_eV": 2.41, "neighbours_at_the_top_Å": "O 2.44, O 2.55, O 2.58, O 2.63, O 2.66, O 3.28", "next_site_eV": 0.76, "neighbours_there_Å": "O 2.58, O 2.60, O 2.64, O 2.67, O 2.71, O 2.94, O 3.14, O 3.17, O 3.20", "guest_moves_Å": 4.3, "film's_largest_move_Å": 2.0, "lesser_sites_passed": 3}, {"top_eV": 1.1, "neighbours_at_the_top_Å": "O 2.56, O 2.56, O 2.62, O 2.68, O 2.98, O 3.01, O 3.02, O 3.25", "next_site_eV": 0.67, "neighbours_there_Å": "O 2.47, O 2.63, O 2.64, O 2.73, O 2.83, O 2.88, O 2.91, O 2.96, O 3.35", "guest_moves_Å": 1.9, "film's_largest_move_Å": 1.1, "lesser_sites_passed": 2}, {"top_eV": 1.37, "neighbours_at_the_top_Å": "O 2.53, O 2.65, O 2.65, O 2.67, O 2.67, O 2.78, O 2.81, O 2.93, O 2.95, Zn 2.96", "next_site_eV": 1.28, "neighbours_there_Å": "O 2.59, O 2.62, O 2.64, O 2.67, O 2.69, O 2.77, O 2.77, O 2.92, Zn 2.98, O 3.05", "guest_moves_Å": 0.3, "film's_largest_move_Å": 1.9, "lesser_sites_passed": 1}], "film's_bonds_changed_at_the_end": {"broken": {"Zn–O": 28}, "made": {"Zn–O": 30}}, "lasting_change_in_the_film_eV": -0.12}}}, "run_times": ["further relaxations at one charge, in r²SCAN at the searches' cutoff, in our DFT code, 2 runs (113 atoms): 68 to 84 s each on one H100.", "a stretch of the search for hops, in r²SCAN at the searches' cutoff, in our DFT code, 5 runs (113 atoms): 295 to 1,334 s each on one H100.", "searches for saddles and their ends with a learned potential, and not DFT, 4 runs (113 atoms): 342 to 440 s each on one shared H100.", "saddles from proposed paths, in r²SCAN at the searches' cutoff, in our DFT code, 2 runs (113 atoms): 147 to 165 s each on one H100.", "bands that could complete a lower chain, in r²SCAN at the searches' cutoff, in our DFT code (113 atoms): 32 s on one H100.", "single points in r²SCAN, with the search for lower states, in our DFT code, 8 runs (112 to 113 atoms): 131 to 445 s each on 8 vCPUs (AMD EPYC 9755).", "single points in r²SCAN, then r²SCAN+rVV10, then PBEsol, with the search for lower states, in our DFT code, 6 runs (113 atoms): 83 to 103 s each on 8 vCPUs (AMD EPYC 9755).", "single points in HSE06, then DD-PBE0, with the search for lower states, in our DFT code, 6 runs (113 atoms): 15 to 19 s each on one H100.", "relaxations of the film with the guest taken out, in r²SCAN at the searches' cutoff, in our DFT code, 2 runs (112 atoms): 237 to 398 s each on 4 vCPUs (AMD EPYC 9755)."]}